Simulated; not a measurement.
{"title": "First ligand exchange, on Si(100)-(2×1), with one NH₂ and one H on each dimer, and every NH₂ on the same side of the row: AlCl₃ monomer binds at N–H and loses Cl as HCl", "sort": "first ligand exchange", "process": "Steps of this sort occur in a precursor's half-cycle of atomic layer deposition. These molecules and this surface are one of many combinations that were calculated for comparison, and need not be a working process.", "equation": "N–H* + AlCl₃ → N–AlCl₂* + HCl", "notation": "A star marks what is bound to the surface. AlCl₃ arrives as a monomer. Such compounds can form dimers or chains, and the energies leave out what it takes to part those.", "surface": "Si(100)-(2×1), with one NH₂ and one H on each dimer, and every NH₂ on the same side of the row", "molecules": ["AlCl₃, aluminium trichloride", "HCl, hydrogen chloride"], "series": [{"series": "on several surfaces: AlCl₃ monomer binds at X–H and loses Cl as HCl", "what_changes": "the surface", "here": "Si(100)-(2×1), with one NH₂ and one H on each dimer, and every NH₂ on the same side of the row"}, {"series": "on Si(100)-(2×1), with one NH₂ and one H on each dimer, and every NH₂ on the same side of the row: MCl₃ binds at N–H and loses Cl as HCl", "what_changes": "the central atom M", "here": "Al (monomer)"}, {"series": "on Si(100)-(2×1), with one NH₂ and one H on each dimer, and every NH₂ on the same side of the row: AlL₃ binds at N–H and loses L as HL", "what_changes": "the ligand L", "here": "Cl (monomer)"}], "method": {"slab": "The slab was cut from the bulk crystal, with 7 atomic layers and an H-capped back. The lowest 2 layers and their H are held. The top's arrangement is the lowest in DFT of several that annealing with the learned potential PET-MAD-S proposed. The cell has r²SCAN+rVV10's own lattice constants. For this record DFT relaxed all but the 32 held atoms of the slab's 88 (Si₅₆N₄H₂₈), in a periodic cell of 10.87 by 10.87 Å at 90° (1.18 nm²) that is 27.5 Å high. Any DFT that went into making the slab beforehand, as for its lattice constants, was done in our DFT code, another plane-wave PAW code.", "dft": "Plane-wave PAW DFT in VASP 6.6.1, with a cutoff of 500 eV, a 2×2 mesh of k-points shifted from Γ by 0.5 and 0.5 of a step, Gaussian smearing of 0.01 eV and a dipole correction. Each gas is one molecule in a box, at the same cutoff. The PAW datasets are VASP's Al, Cl_h, H_GW, N_GW_new and Si, whose projectors are applied in real space on slabs. Structures were converged on r²SCAN+rVV10's own forces, to 0.03 eV/Å unless a doubt says otherwise, by our optimiser, in which a learned potential only chooses the next point. Each energy is then a single point from a fresh start, with its total moment held at a whole number. Where a closed shell on a slab had orbitals that polarise easily, or a narrow gap, a start with opposed moments was tried too, and a triplet if that won, if the gap was narrow or, in r²SCAN+rVV10, if one atom had filled and empty levels close together. A molecule with a small gap was tried at other total moments. Other methods began from r²SCAN+rVV10's moments, and on a slab kept an open shell's total. The lowest state is given, and that search can miss a lower one. The values in HSE06-D3(BJ), rev-vdW-DF2 and RPBE are such single points on r²SCAN+rVV10's structures, and not those methods' own minima or saddles. RPBE has no dispersion term, so can put a state that dispersion binds, as it does a large adsorbed molecule, far too high. Short launches in RPBE start each run, seed its spins, and print the charges of r²SCAN+rVV10's orbitals, which they then hold still. Their energies and forces, of which VASP can warn, aren't used.", "search": "Paths were searched with the potential PET-MAD (PET-MAD-S 1.6, learned from r²SCAN without spin), with D3(BJ) added. From 8 choices of reacting atoms it relaxed 206 poses with the bonds half made, tried to climb from 39 of them to saddles, and drove the bonds from 20 other starts, and found 37 paths, repeats included. The choices were of these sorts: at an NH₂ bonded to one Si, with that group's own hydrogen; at an NH₂ bonded to one Si, with the proton brought to an NH₂ bonded to one Si; at an NH₂ bonded to one Si, with that group's own hydrogen, from a start that also touches an NH₂ bonded to one Si. A second learned potential made 162 further searches for saddles and relaxed 200 poses of the adsorbed gas. The path that is given began as the second potential's proposal. 10 of the lowest paths were then tried in DFT. The record gives one that runs downhill from the gas if there is one, and otherwise the lowest, preferring those without side reactions. Each saddle has a negative curvature in DFT, and was followed down on both sides. A lower path, or another reaction altogether, may exist. Any barrier between the gas and the path's start wasn't searched for in DFT.", "clusters": "A value “on a cluster” is the slab's in HSE06-D3(BJ), plus the named method's less HSE06-D3(BJ)'s on H10AlCl3N2Si3, which is cut from each structure around the reacting atoms, with H on its 6 cut bonds. A gas is its own cluster. Those runs are PySCF's, all-electron and scalar-relativistic (X2C), with density fitting and no counterpoise correction. The functionals are in x2c-TZVPPall with added diffuse functions, and the VV10 and rVV10 terms are evaluated on densities that were converged without them. CCSD(T) is on restricted Hartree–Fock orbitals in x2c-TZVPPall, with a frozen core, and without the empty natural orbitals that MP2 and HSE06 hardly fill. MP2 adds those orbitals and the step to x2c-QZVPPall with diffuse functions, without extrapolating. Whatever the cluster leaves out, such as most of a molecule's binding by dispersion, stays the hybrid's. As a test of the cut, the change from r²SCAN+rVV10 to HSE06-D3(BJ) in the barrier differs by 0.03 eV between cluster and slab, or 3% of that value. In six other cases, ωB97M-V's values on a cluster lay a mean 0.07 eV (6%) from its values on the whole slab in our DFT code, mostly binding more, and 0.19 eV (25%) for one adsorption.", "zero_point_terms": "They are harmonic, from the vibrations of 12 atoms at and around the reacting bonds, with all the others held. Each is for r²SCAN+rVV10's own states, and needn't suit a method whose value is between others. DFT's are from central differences of 0.03 Å, which soften the turning of an X–H, so that a free H₂'s or HF's reads up to about 200i cm⁻¹. "}, "known_errors": ["This sort of step missed our check against measurements. Against 4 measured apparent activation energies, of silanes with silica's OH and of water with Al–CH₃, with zero-point terms added, r²SCAN+rVV10 was off by 0.27 eV on average (31% of their mean size), and too low in 2. On the same structures the error was 0.26 eV (30%) in HSE06-D3(BJ), 0.28 eV (33%) in rev-vdW-DF2, 0.48 eV (56%) in RPBE. Of 5 differences over 0.3 eV between those cases, r²SCAN+rVV10 had the right sign in 3, and was off by 0.45 eV (55%) on average. One reference was measured in supercritical CO₂, and one is our slope through two measured rates. No barrier of a metal precursor, or on a nitride, was checked. As a rough test of energies, one molecule's ligand exchanges in r²SCAN+rVV10 released this share of a whole cycle's measured heat, which includes the film's condensation: 72% for Al₂O₃. These checks, and any counts of repeated searches, are from calculations in our DFT code, another code. On our DFT code's structures for 81 cases, VASP's barriers and energies differed from that code's by a mean 0.016 eV in r²SCAN+rVV10 (1.4% of their mean size), by 0.009 eV or less in HSE06-D3(BJ) and RPBE (under 1%), and by 0.031 eV in rev-vdW-DF2 (3%). In the 38 quickest of 64 cases that were repeated whole, r²SCAN+rVV10's values differed by a median 0.013 eV (1%). But three of those searches ended with another path or site, and had values up to fourfold, or 1.5 eV, apart.", "In 97 random steps of this kind, searched with one potential, a second search with twice the tries found a path more than 0.1 eV lower, or one with no barrier, in 16, where barriers averaged 0.9 eV. Three slower ones hadn't ended, and neither search can find a mechanism that wasn't among its routes.", "In our DFT code, a finer k-mesh moved barriers and reaction energies by under 0.01 eV on average (under 1%), and by 0.17 eV at most.", "Energies are electronic ones, extrapolated to no smearing, with no zero-point, thermal or entropy terms and no spin–orbit coupling. They hold for this slab and coverage, and the slab's size wasn't varied for this case."], "doubts": ["Some of these results are doubtful; see the notes after them."], "reacting_bonds": {"site_and_mechanism": "at an NH₂ bonded to one Si, with that group's own hydrogen, from a start that also touches an NH₂ bonded to one Si", "bonds_to_form": ["Al89–N83"], "bonds_to_break": ["N83–H84", "Al89–Cl91"], "pairs_that_the_search_drew_together": ["Al89–N86", "H84–Cl91"]}, "outcome": "Two saddles were found on the path. The path's largest rise is from the path's start to the products apart.", "values": [{"quantity": "barrier", "definition": "The energy of saddle 2 less that of the path's start. It's the path's largest rise from a minimum to a later saddle. In CCSD(T) on a cluster and RPBE, another of the path's saddles or minima gives a larger value, which is the one given.", "eV": {"r²SCAN+rVV10": 0.96, "CCSD(T) on a cluster": 0.93, "HSE06-D3(BJ)": 0.94, "rev-vdW-DF2": 0.9, "RPBE": 1.07, "ωB97M-V on a cluster": 0.91}, "agreement": "The slab's 3 methods with dispersion span 0.06 eV, or 6% of r²SCAN+rVV10's value.", "zero_point_term_to_add_eV": {"r²SCAN+rVV10": -0.12}}, {"quantity": "saddle's energy from the gas", "definition": "The energy of saddle 2 less that of the reactants apart. It's negative where the saddle lies below the gas's level. In CCSD(T) on a cluster and RPBE, another of the path's saddles or minima gives a larger value, which is the one given.", "eV": {"r²SCAN+rVV10": -1.16, "CCSD(T) on a cluster": -1.21, "HSE06-D3(BJ)": -1.27, "rev-vdW-DF2": -1.1, "RPBE": -0.04, "ωB97M-V on a cluster": -1.24}, "agreement": "The slab's 3 methods with dispersion agree on the sign, and span 0.17 eV, or 15% of r²SCAN+rVV10's value. RPBE, without dispersion, has the same sign as r²SCAN+rVV10.", "zero_point_term_to_add_eV": {"r²SCAN+rVV10": -0.04}}, {"quantity": "reverse barrier, out of an earlier well", "definition": "The energy of saddle 1 less that of intermediate 1. It's the largest such rise on the way back from the path's end. Intermediate 1 comes before the step's own change is complete, and from the path's end back to it the largest rise is only 0.01 eV in r²SCAN+rVV10.", "eV": {"r²SCAN+rVV10": 0.33, "CCSD(T) on a cluster": 0.32, "HSE06-D3(BJ)": 0.37, "rev-vdW-DF2": 0.33, "RPBE": 0.32, "ωB97M-V on a cluster": 0.29}, "agreement": "The slab's 3 methods with dispersion span 0.04 eV, or 12% of r²SCAN+rVV10's value.", "zero_point_term_to_add_eV": {"r²SCAN+rVV10": 0.01}}, {"quantity": "largest rise", "definition": "Each method's own largest rise from one state to a later one, between the reactants and the products, among the states that it calculated. In r²SCAN+rVV10 it's from the path's start to the products apart.", "eV": {"r²SCAN+rVV10": 1.33, "CCSD(T) on a cluster": 1.24, "HSE06-D3(BJ)": 1.32, "rev-vdW-DF2": 1.25, "RPBE": 1.07, "ωB97M-V on a cluster": 1.26}, "agreement": "The slab's 3 methods with dispersion span 0.08 eV, or 6% of r²SCAN+rVV10's value.", "zero_point_term_to_add_eV": {"r²SCAN+rVV10": -0.15}}, {"quantity": "adsorption energy", "definition": "The energy of the path's start less that of the reactants apart. It's negative where the gas binds, before it reacts. Only places near the reacting sites were searched.", "eV": {"r²SCAN+rVV10": -2.12, "CCSD(T) on a cluster": -2.14, "HSE06-D3(BJ)": -2.21, "rev-vdW-DF2": -2.0, "RPBE": -1.1, "ωB97M-V on a cluster": -2.15}, "agreement": "The slab's 3 methods with dispersion agree on the sign, and span 0.21 eV, or 10% of r²SCAN+rVV10's value. RPBE, without dispersion, has the same sign as r²SCAN+rVV10.", "zero_point_term_to_add_eV": {"r²SCAN+rVV10": 0.08}}, {"quantity": "reaction energy", "definition": "The energy of the products apart less that of the reactants apart. It's negative where the step releases energy. The surface after was relaxed from this path's end, and may not be in its lowest form.", "eV": {"r²SCAN+rVV10": -0.79, "CCSD(T) on a cluster": -0.9, "HSE06-D3(BJ)": -0.89, "rev-vdW-DF2": -0.74, "RPBE": -0.19, "ωB97M-V on a cluster": -0.89}, "agreement": "The slab's 3 methods with dispersion agree on the sign, and span 0.15 eV, or 19% of r²SCAN+rVV10's value. RPBE, without dispersion, has the same sign as r²SCAN+rVV10.", "zero_point_term_to_add_eV": {"r²SCAN+rVV10": -0.07}}, {"quantity": "reaction energy to the lowest product found", "definition": "The same equation's energy, to the lowest product of a separate search over sites and conformers, which a learned potential proposed and DFT relaxed. No path to that product was calculated. This case's series take this value. Its route or site, before it relaxed: at an NH₂ bonded to one Si, with the proton brought to an NH₂ bonded to one Si. In it N83 is bonded to H85, H84, Si55 and Al89; N86 is bonded to H88, Si56 and Al89; Al89 is bonded to N86, N83, Cl92 and Cl91.", "eV": {"r²SCAN+rVV10": -0.84, "HSE06-D3(BJ)": -0.94, "rev-vdW-DF2": -0.79, "RPBE": -0.25}, "agreement": "The slab's 3 methods with dispersion agree on the sign, and span 0.15 eV, or 18% of r²SCAN+rVV10's value. RPBE, without dispersion, has the same sign as r²SCAN+rVV10."}, {"quantity": "reaction energy before anything leaves", "definition": "The energy of the path's end less that of the reactants apart.", "eV": {"r²SCAN+rVV10": -1.17, "CCSD(T) on a cluster": -1.24, "HSE06-D3(BJ)": -1.28, "rev-vdW-DF2": -1.11, "RPBE": -0.23, "ωB97M-V on a cluster": -1.24}, "agreement": "The slab's 3 methods with dispersion agree on the sign, and span 0.17 eV, or 15% of r²SCAN+rVV10's value. RPBE, without dispersion, has the same sign as r²SCAN+rVV10.", "zero_point_term_to_add_eV": {"r²SCAN+rVV10": -0.03}}, {"quantity": "desorption energy of what leaves", "definition": "The energy of the products apart less that of the path's end. It includes the surface's relaxation afterwards, and no barrier to it was searched for.", "eV": {"r²SCAN+rVV10": 0.38, "CCSD(T) on a cluster": 0.34, "HSE06-D3(BJ)": 0.39, "rev-vdW-DF2": 0.37, "RPBE": 0.04, "ωB97M-V on a cluster": 0.35}, "agreement": "The slab's 3 methods with dispersion agree on the sign, and span 0.02 eV, or 5% of r²SCAN+rVV10's value. RPBE, without dispersion, has the same sign as r²SCAN+rVV10.", "zero_point_term_to_add_eV": {"r²SCAN+rVV10": -0.04}}], "rate_constants": {"about": "log₁₀ of rates in s⁻¹ over one saddle at one site, by harmonic transition-state theory. Each takes its method's energies, and r²SCAN+rVV10's quantum vibrations of the atoms that the zero-point terms cover, with those under 50 cm⁻¹ raised to that. The spread is that of the methods with dispersion. It isn't the whole error, since tunnelling, other paths, anharmonic motion and the other atoms' entropy are left out. None is given where a barrier is too low for the theory, or from a molecule that the method binds by under 3kT. They haven't been checked against measurements, and aren't rates of growth or etching.", "tables": [{"of": "From the path's start over saddle 2. The molecule can desorb instead, so this doesn't rank gases by how readily they react. In RPBE another saddle or minimum gives a larger rise, so there the step is probably slower. The products lie above this saddle, so the whole step can be far slower.", "rates": [{"celsius": 100, "log10_per_second": {"r²SCAN+rVV10": 1.9, "CCSD(T) on a cluster": 2.8, "HSE06-D3(BJ)": 2.3, "rev-vdW-DF2": 2.8, "RPBE": 2.7, "ωB97M-V on a cluster": 2.7}, "spread_in_decades": 0.9}, {"celsius": 200, "log10_per_second": {"r²SCAN+rVV10": 4.4, "CCSD(T) on a cluster": 5.1, "HSE06-D3(BJ)": 4.7, "rev-vdW-DF2": 5.1, "RPBE": 5.0, "ωB97M-V on a cluster": 5.0}, "spread_in_decades": 0.7}, {"celsius": 300, "log10_per_second": {"r²SCAN+rVV10": 6.0, "CCSD(T) on a cluster": 6.6, "HSE06-D3(BJ)": 6.3, "rev-vdW-DF2": 6.6, "RPBE": 6.6, "ωB97M-V on a cluster": 6.5}, "spread_in_decades": 0.6}, {"celsius": 400, "log10_per_second": {"r²SCAN+rVV10": 7.2, "CCSD(T) on a cluster": 7.7, "HSE06-D3(BJ)": 7.4, "rev-vdW-DF2": 7.7, "RPBE": 7.6, "ωB97M-V on a cluster": 7.6}, "spread_in_decades": 0.5}]}, {"of": "Backwards from intermediate 1 over saddle 1.", "rates": [{"celsius": 100, "log10_per_second": {"r²SCAN+rVV10": 7.8, "CCSD(T) on a cluster": 7.8, "HSE06-D3(BJ)": 7.3, "rev-vdW-DF2": 7.8, "RPBE": null, "ωB97M-V on a cluster": 8.3}, "spread_in_decades": 1.0}, {"celsius": 200, "log10_per_second": {"r²SCAN+rVV10": 8.8, "CCSD(T) on a cluster": 8.8, "HSE06-D3(BJ)": 8.4, "rev-vdW-DF2": 8.8, "RPBE": null, "ωB97M-V on a cluster": 9.2}, "spread_in_decades": 0.8}, {"celsius": 300, "log10_per_second": {"r²SCAN+rVV10": 9.5, "CCSD(T) on a cluster": 9.5, "HSE06-D3(BJ)": 9.1, "rev-vdW-DF2": 9.4, "RPBE": null, "ωB97M-V on a cluster": 9.8}, "spread_in_decades": 0.7}, {"celsius": 400, "log10_per_second": {"r²SCAN+rVV10": 9.9, "CCSD(T) on a cluster": 9.9, "HSE06-D3(BJ)": 9.6, "rev-vdW-DF2": 9.9, "RPBE": null, "ωB97M-V on a cluster": 10.2}, "spread_in_decades": 0.6}]}]}, "notes": ["HSE06-D3(BJ)'s exact exchange is on VASP's coarser grid (PRECFOCK = Fast). "], "states": {"about": "All of these are r²SCAN+rVV10's, unless a key names another method. An atom's number is its place in the cell, and a bonded neighbour is any atom within about 1.3 times the sum of the covalent radii, which at a saddle can be a mere contact. Energies count from the surface before the step, with any arriving gas far away. An imaginary wavenumber is from DFT's curvature along a direction that the optimiser's model gave, so its size is roughly a lower limit. Stiff vibrations are the harmonic ones above 1300 cm⁻¹, of the atoms around the reacting bonds alone. A slab's gap and edges are those of the whole thin slab at its k-points, surface states and underside included, so they aren't the material's own. Those points omit Γ, so they can overstate even the slab's gap, and serve only to compare states. Where a molecule has no bound empty level, its LUMO is a state of its box. The dipole is the whole cell's, and is positive where its positive end is on top. Bader's charges are left out where their basins were doubtful, and on a slab with covalent bonds between like atoms, where their signs can mislead. Hirshfeld's are on another scale, and are usually several times smaller. ", "in_order": [{"state": "the surface before the step", "is": "a minimum", "lengths_Å": {"N83–H84": 1.01}, "stiff_vibrations_per_cm": [1566, 1568, 3480, 3481, 3567, 3567], "bonded_neighbours_Å": {"N83": "H85 1.01, H84 1.01, Si55 1.74", "H84": "N83 1.01", "N86": "H88 1.01, H87 1.01, Si56 1.74"}, "hirshfeld_charges_e": {"N83": -0.3, "H84": 0.11, "N86": -0.3}, "gap_eV": {"r²SCAN+rVV10": 1.52, "HSE06-D3(BJ)": 1.96}, "band_edges_from_the_vacuum_eV": {"r²SCAN+rVV10": {"highest_filled": -4.54, "lowest_empty": -3.02}, "HSE06-D3(BJ)": {"highest_filled": -4.84, "lowest_empty": -2.87}}, "dipole_e_Å": 0.43}, {"state": "the arriving gas", "is": "a molecule of AlCl₃", "lengths_Å": {"Al89–Cl91": 2.06}, "bonded_neighbours_Å": {"Al89": "Cl92 2.06, Cl91 2.06, Cl90 2.06", "Cl91": "Al89 2.06"}, "hirshfeld_charges_e": {"Al89": 0.51, "Cl91": -0.17}, "homo_lumo_gap_eV": {"r²SCAN+rVV10": 6.52, "HSE06-D3(BJ)": 7.16}}, {"state": "the path's start", "is": "a minimum", "energy_eV": -2.12, "lengths_Å": {"Al89–N83": 1.95, "N83–H84": 1.02, "Al89–Cl91": 2.12, "Al89–N86": 4.5, "H84–Cl91": 3.36}, "stiff_vibrations_per_cm": [1552, 1555, 3396, 3460, 3474, 3578], "bonded_neighbours_Å": {"N83": "H85 1.02, H84 1.02, Si55 1.87, Al89 1.95", "H84": "N83 1.02", "N86": "H88 1.01, H87 1.01, Si56 1.73", "Al89": "N83 1.95, Cl92 2.11, Cl91 2.12, Cl90 2.12", "Cl91": "Al89 2.12"}, "hirshfeld_charges_e": {"N83": -0.23, "H84": 0.13, "N86": -0.3, "Al89": 0.38, "Cl91": -0.16}, "gap_eV": {"r²SCAN+rVV10": 1.54, "HSE06-D3(BJ)": 1.98}, "dipole_e_Å": -0.29}, {"state": "saddle 1", "is": "a saddle", "energy_eV": -1.26, "lengths_Å": {"Al89–N83": 1.93, "N83–H84": 1.03, "Al89–Cl91": 3.02, "Al89–N86": 2.06, "H84–Cl91": 2.19}, "angles_deg": {"H84–N83–Al89": 100, "Cl91–Al89–N83": 65}, "stiff_vibrations_per_cm": [1448, 1560, 3220, 3383, 3399, 3451], "bonded_neighbours_Å": {"N83": "H85 1.02, H84 1.03, Si55 1.84, Al89 1.93", "H84": "N83 1.03", "N86": "H87 1.02, H88 1.02, Si56 1.86, Al89 2.06", "Al89": "N83 1.93, N86 2.06, Cl92 2.11, Cl90 2.11", "Cl91": "none"}, "hirshfeld_charges_e": {"N83": -0.24, "H84": 0.1, "N86": -0.23, "Al89": 0.41, "Cl91": -0.32}, "gap_eV": {"r²SCAN+rVV10": 1.57, "HSE06-D3(BJ)": 2.02}, "dipole_e_Å": -0.52}, {"state": "intermediate 1", "is": "a minimum", "energy_eV": -1.59, "lengths_Å": {"Al89–N83": 1.91, "N83–H84": 1.07, "Al89–Cl91": 4.17, "Al89–N86": 1.97, "H84–Cl91": 1.96}, "stiff_vibrations_per_cm": [1517, 1557, 2607, 3373, 3415, 3439], "bonded_neighbours_Å": {"N83": "H85 1.02, H84 1.07, Si55 1.84, Al89 1.91", "H84": "N83 1.07", "N86": "H87 1.02, H88 1.02, Si56 1.87, Al89 1.97", "Al89": "N83 1.91, N86 1.97, Cl90 2.09, Cl92 2.11", "Cl91": "none"}, "hirshfeld_charges_e": {"N83": -0.25, "H84": 0.07, "N86": -0.22, "Al89": 0.44, "Cl91": -0.28}, "gap_eV": {"r²SCAN+rVV10": 1.57, "HSE06-D3(BJ)": 2.01}, "dipole_e_Å": -0.31}, {"state": "saddle 2", "is": "a saddle", "energy_eV": -1.16, "lengths_Å": {"Al89–N83": 1.81, "N83–H84": 2.67, "Al89–Cl91": 4.3, "Al89–N86": 1.99, "H84–Cl91": 1.29}, "angles_deg": {"H84–N83–Al89": 84, "Cl91–Al89–N83": 57}, "stiff_vibrations_per_cm": [1556, 2789, 3381, 3450, 3536], "bonded_neighbours_Å": {"N83": "H85 1.01, Si55 1.72, Al89 1.81", "H84": "Cl91 1.29", "N86": "H87 1.02, H88 1.02, Si56 1.86, Al89 1.99", "Al89": "N83 1.81, N86 1.99, Cl92 2.12, Cl90 2.14", "Cl91": "H84 1.29"}, "hirshfeld_charges_e": {"N83": -0.39, "H84": 0.08, "N86": -0.22, "Al89": 0.4, "Cl91": -0.06}, "gap_eV": {"r²SCAN+rVV10": 1.53, "HSE06-D3(BJ)": 1.97}, "dipole_e_Å": -0.24}, {"state": "the path's end", "is": "a minimum", "energy_eV": -1.17, "lengths_Å": {"Al89–N83": 1.81, "N83–H84": 3.04, "Al89–Cl91": 4.17, "Al89–N86": 1.99, "H84–Cl91": 1.3}, "stiff_vibrations_per_cm": [1557, 2679, 3379, 3449, 3522], "bonded_neighbours_Å": {"N83": "H85 1.01, Si55 1.72, Al89 1.81", "H84": "Cl91 1.30", "N86": "H87 1.02, H88 1.02, Si56 1.86, Al89 1.99", "Al89": "N83 1.81, N86 1.99, Cl92 2.12, Cl90 2.15", "Cl91": "H84 1.30"}, "hirshfeld_charges_e": {"N83": -0.39, "H84": 0.07, "N86": -0.22, "Al89": 0.4, "Cl91": -0.08}, "gap_eV": {"r²SCAN+rVV10": 1.54, "HSE06-D3(BJ)": 1.98}, "dipole_e_Å": -0.22}, {"state": "the surface after the step", "is": "a minimum", "lengths_Å": {"Al89–N83": 1.81, "Al89–N86": 2.0}, "stiff_vibrations_per_cm": [1555, 3384, 3455, 3541], "bonded_neighbours_Å": {"N83": "H85 1.01, Si55 1.72, Al89 1.81", "N86": "H87 1.02, H88 1.02, Si56 1.86, Al89 2.00", "Al89": "N83 1.81, N86 2.00, Cl92 2.12, Cl90 2.13"}, "hirshfeld_charges_e": {"N83": -0.39, "N86": -0.22, "Al89": 0.4}, "gap_eV": {"r²SCAN+rVV10": 1.53, "HSE06-D3(BJ)": 1.97}, "band_edges_from_the_vacuum_eV": {"r²SCAN+rVV10": {"highest_filled": -5.52, "lowest_empty": -4.0}, "HSE06-D3(BJ)": {"highest_filled": -5.83, "lowest_empty": -3.86}}, "dipole_e_Å": -0.18}, {"state": "the leaving gas", "is": "a molecule of HCl", "lengths_Å": {"H84–Cl91": 1.28}, "stiff_vibrations_per_cm": [2975], "bonded_neighbours_Å": {"H84": "Cl91 1.28", "Cl91": "H84 1.28"}, "hirshfeld_charges_e": {"H84": 0.11, "Cl91": -0.11}, "homo_lumo_gap_eV": {"r²SCAN+rVV10": 7.8, "HSE06-D3(BJ)": 8.31}}]}, "structures": {"about": "Positions in Å of the reacting groups and the atoms that hold them, with the vacuum along +z. The slab is periodic in its plane, so two bonded atoms may be printed a cell apart. The minima and saddles are r²SCAN+rVV10's.", "the path's start": "Si55 8.67 -0.52 14.87; Si56 11.41 2.25 14.99; N83 8.08 0.08 16.53; H84 7.06 -0.04 16.56; H85 8.22 1.09 16.58; N86 11.13 2.83 16.60; H87 10.98 2.16 17.34; H88 10.58 3.66 16.73; Al89 8.74 -0.62 18.23; Cl90 10.82 -0.16 18.22; Cl91 8.33 -2.71 18.16; Cl92 7.60 0.46 19.64", "saddle 1": "Si55 8.67 -0.48 14.85; Si56 11.34 2.10 14.92; N83 8.23 0.55 16.31; H84 7.54 0.02 16.87; H85 7.82 1.44 16.00; N86 10.62 2.31 16.63; H87 11.37 2.51 17.29; H88 10.02 3.14 16.65; Al89 9.62 0.81 17.62; Cl90 11.35 -0.32 18.04; Cl91 8.22 -1.87 17.73; Cl92 8.71 1.90 19.17", "saddle 2": "Si55 8.66 -0.44 14.97; Si56 11.33 2.15 14.84; N83 8.35 0.28 16.51; H84 9.05 -1.74 18.10; H85 7.39 0.22 16.84; N86 10.63 2.52 16.53; H87 11.39 2.73 17.19; H88 10.08 3.38 16.47; Al89 9.48 1.24 17.53; Cl90 10.99 -0.01 18.40; Cl91 8.43 -2.84 18.38; Cl92 8.49 2.56 18.86", "the path's end": "Si55 8.66 -0.44 14.96; Si56 11.34 2.15 14.85; N83 8.33 0.32 16.47; H84 9.41 -1.80 18.35; H85 7.47 0.03 16.94; N86 10.64 2.49 16.54; H87 11.39 2.71 17.20; H88 10.08 3.35 16.50; Al89 9.50 1.20 17.53; Cl90 11.01 -0.11 18.35; Cl91 8.53 -2.75 18.45; Cl92 8.59 2.44 18.98"}, "notes_on_the_results": {"doubts": ["At saddle 2 none of the step's own bonds is clearly forming or breaking: each is either well beyond a bond's length or little changed by the unstable mode, in which H84 moves most. So it's either a very loose saddle or that of another motion on the way, such as a group's turning. Values that rest on it are this path's, and a better path may lie lower."]}, "run_times": ["search for the step's paths with the learned potential PET-MAD and D3(BJ) (92 atoms): 3,653 s on 16 vCPUs (AMD EPYC).", "first guesses at the step's saddles with the learned potential PET-MAD and D3(BJ) (92 atoms): 370 s on 16 vCPUs (AMD EPYC).", "searches for saddles and their ends with a learned potential, and not DFT, 3 runs (92 atoms): 24 to 128 s each on one shared H100.", "relaxations with a learned potential, and not DFT, 2 runs (90 to 92 atoms): 15 to 25 s each on one shared H100.", "checks of the proposed structures with the learned potential PET-MAD and D3(BJ), 2 runs (92 atoms): 35 to 149 s each on 8 vCPUs (AMD EPYC).", "search for the lowest product with the learned potential PET-MAD and D3(BJ) (92 atoms): 269 s on 16 vCPUs (Intel Xeon).", "single points of a molecule or a capped cluster in HSE06-D3(BJ), ωB97M-V, r²SCAN+rVV10, in a triple-zeta basis, in PySCF, 9 runs (2 to 19 atoms): 7 to 254 s each on 8 vCPUs (AMD EPYC, Intel Xeon).", "CCSD(T) of a molecule or a capped cluster in a triple-zeta basis, with MP2 in a quadruple-zeta one, in PySCF, 3 runs (2 to 15 atoms): 6 to 102 s each on 8 vCPUs (AMD EPYC, Intel Xeon).", "CCSD(T) of a molecule or a capped cluster in a triple-zeta basis, with MP2 in a quadruple-zeta one, in PySCF, 6 runs (17 to 19 atoms): 302 to 1,478 s each on 16 vCPUs (AMD EPYC, Intel Xeon)."]}